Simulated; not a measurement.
{"formula": "RbTl2GeS3", "space_group": "C2/m", "property": "Bader charges", "method": {"name": "r²SCAN+rVV10, with Bader's analysis of the density", "program": "our DFT code", "known_error": "In our tests on over 100 crystals, our DFT code's and VASP's mean charges of an element differed by 0.01 e in the median, and by about 0.3 e at most, in perchlorates, where our DFT code's match a calculation with all the electrons."}, "notes": ["A Bader charge is not an oxidation state: in a salt it's usually smaller, and in an alloy it also counts how the atoms share the space.", "Our own script averages the atoms' charges, and gives any maximum of the density on a bond between two like atoms of a non-metal or metalloid to those atoms.", "The values leave out spin–orbit coupling.", "The remaining notes are on the crystal's structure and ground state.", "The gap in r²SCAN+rVV10 is typically 20 to 30% too narrow, by our tests.", "With spin–orbit coupling a gap in r²SCAN+rVV10 is usually too narrow, so it needn't be nearer the real one than the gap without."], "values": {"mean_charges_e": {"Rb": 0.81, "Tl": 0.58, "Ge": 1.06, "S": -1.01}, "mean_basin_volumes_Å3": {"Rb": 26.8, "Tl": 32.6, "Ge": 14.1, "S": 31.6}}, "structure": {"cell": {"a": 8.637, "b": 12.452, "c": 8.1, "beta": 112.66}, "sites": [["Rb", "4g", 0, 0.1579, 0], ["Tl", "4f", 0.25, 0.25, 0.5], ["Tl", "4i", 0.2973, 0, 0.8123], ["Ge", "4i", 0.3854, 0, 0.3529], ["S", "4i", 0.1399, 0, 0.3784], ["S", "8j", 0.0841, 0.3553, 0.7929]], "relaxed_in": "r²SCAN+rVV10", "starting_structure": "a calculated one, made by putting other elements into a structure from the Materials Project or the Crystallography Open Database and relaxing it with the learned potential PET-OMat"}, "ground_state": {"method": "r²SCAN+rVV10", "program": "our DFT code", "energy_above_hull_meV_per_atom": 16, "magnetic_order": "none"}, "run_times": {"this_property": ["Our DFT code, r²SCAN+rVV10 single point with Bader charges (14 atoms, 100 k-points): 27 s on 16 vCPUs (Intel Xeon)."]}}